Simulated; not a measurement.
{"formula": "Co4NiIn5", "space_group": "P4/mmm", "property": "magnetic moments under pressure", "method": {"name": "r²SCAN, from cells of slightly less and more volume with the shape and atoms relaxed, at 0 K", "program": "dft", "known_error": "In our tests of r²SCAN on three strongly magnetic metals, the net moment's fall with pressure was within 12% of the measured one in two of them, but three times too small in YFe₂, and in 29 crystals whose d ln m/d ln V was 1 or more, another meta-GGA found no magnetic order in half, and typically differed by a factor of two in the rest."}, "notes": ["The remaining notes are on the crystal's structure and ground state.", "r²SCAN puts the magnetic metals Cr, Fe and Co too low in energy beside many of their compounds, so one that has been made can seem unstable, most of all where that element is among its competing phases.", "r²SCAN can give a metal moments that are too large, or that the real one lacks, and can choose the wrong order."], "caution": "The crystal's structure or ground state is in some doubt; see the notes after the results.", "values": {"log_moment_slope_with_log_volume": 2.26, "hydrostatic_bulk_modulus_GPa": 118}, "structure": {"cell": {"a": 3.116, "c": 15.632}, "sites": [["Ni", "1a", 0, 0, 0], ["Co", "2g", 0, 0, 0.1981], ["Co", "2g", 0, 0, 0.3997], ["In", "1d", 0.5, 0.5, 0.5], ["In", "2h", 0.5, 0.5, 0.0995], ["In", "2h", 0.5, 0.5, 0.2999]], "relaxed_in": "r²SCAN", "starting_structure": "a guess, made by putting other elements into a known structure and scaling its cell"}, "ground_state": {"method": "r²SCAN", "program": "dft", "energy_above_hull_meV_per_atom": 183, "magnetic_order": "antiferromagnetic"}, "notes_on_the_results": {"notes": ["With 2% less and more volume (steps of 0.02 in ln V), and the shape and atoms relaxed, in the same magnetic order, the pressure changes by +2.50 and −2.22 GPa, which is a bulk modulus of 118 GPa. Each 1% of volume changes a by 0.35% and c by 0.29%.", "The integral of the spin density's size, which is 0.55 μB per atom, changes by −4.52% when squeezed and by +4.50% when stretched, so d ln m/d ln V is 2.26.", "The remaining notes are on the crystal's structure and ground state.", "In its magnetic order, a distortion strains the crystal by up to 1.5%, which is averaged out in the structure that is given."]}, "run_times": {"this_property": ["r²SCAN relaxation in a fixed cell, 6 runs (20 atoms, 336 k-points, spin-polarised): from 32 s (1 step) to 2.0 min (3 steps) on 16 vCPUs, summing to 5.9 min."]}}